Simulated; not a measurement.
{"formula": "La4Ni2C5", "space_group": "Pmm2", "property": "optical response and colour of a metal", "method": {"name": "r²SCAN", "program": "dft", "known_error": "In our tests on 21 metals, its reflectance near 633 nm missed the measured one by 4 percentage points in the median, but by 19 to 28 in copper, TiN and AuAl₂, and in an earlier test by 38 in VN."}, "notes": ["The spectrum is that of independent particles, without local fields or spin–orbit coupling. The free electrons' damping isn't calculated, but taken as 0.1 eV. The transitions between bands are smeared by 0.1 eV, and their lifetimes, which would smooth peaks and dips, are left out.", "A reflectance is a flat surface's at normal incidence, and the colour is that of its mirror reflection in daylight. They and ε are means over polarisations. The film is free-standing and has that mean ε, and the sunlight is AM1.5G. The sphere is far smaller than the wavelength, and a value for a range is a mean over photon energy.", "r²SCAN misplaces the f levels of La, so the transitions from or to them are unreliable.", "The lowest plasmon is taken as the first energy at which ε₁ rises through zero with an ε₂ under 2, or under 5 if that zero is sharp. The strongest peak of energy loss can lie far higher. Over 8 eV ε₁ often grazes zero, so the plasmon can be many eV wide, and another zero could have counted. Its energy hasn't been tested against measurement."], "structure": {"cell": {"a": 4.008, "b": 12.161, "c": 3.828}, "sites": [["La", "1a", 0, 0, 0], ["La", "1d", 0.5, 0.5, 0.1954], ["La", "2g", 0, 0.293, 0.6827], ["Ni", "2h", 0.5, 0.1158, 0.5083], ["C", "1b", 0, 0.5, 0.7546], ["C", "2h", 0.5, 0.1637, 0.0088], ["C", "2h", 0.5, 0.2582, 0.1984]], "relaxed_in": "r²SCAN", "starting_structure": "a guess, made by putting other elements into another crystal's structure, and relaxing or resizing it with learned potentials"}, "values": {"unscreened_plasma_energy_of_free_electrons_eV": 2.09, "least_unscreened_plasma_energy_over_polarisations_eV": 1.71, "polarisation_of_plasmon_and_onset": "along a", "lowest_plasmon_eV": 13.34, "interband_onset_eV": null, "reflectance_percent": {"450 nm": 40, "550 nm": 41, "633 nm": 41, "650 nm": 42}, "permittivity_at_633_nm": {"ε1": 5.2, "ε2": 13}, "interband_ε2": {"0.5 eV": 16, "0.75 eV": 11, "1 eV": 12, "1.25 eV": 16, "1.5 eV": 21, "2 eV": 12, "3 eV": 9.4, "5 eV": 6.4}, "colour_CIELAB": {"L*": 70, "a*": -1, "b*": 1, "C*": 2}, "sunlight_absorbed_by_an_opaque_piece_percent": 57, "daylight_through_a_10_nm_film_percent": 34, "width_of_hyperbolic_range_eV": 0.0, "absorption_of_a_small_sphere_in_water_um2_per_um3": {"400 to 700 nm": 17, "700 to 1350 nm": 5.4}, "mean_interband_ε2_from_800_to_2500_nm": 14}, "ground_state": {"method": "r²SCAN", "program": "dft", "energy_above_hull_meV_per_atom": 51, "magnetic_order": "none"}, "notes_on_the_results": {"notes": ["The free electrons' plasma energy is 2.09 eV (2.6 along a, 1.7 along b and 1.9 along c). The plasmon is given for light polarised along a, where the crystal conducts best. That polarisation's ε₁ first rises through zero at 0.59 eV, but with an ε₂ of 16 that is too damped to count as a plasmon. The lowest zero that is sharp, or has little loss, is the plasmon at 13.34 eV.", "Up to 8 eV, the mean ε₂ of the transitions between bands has a local peak of 21 at 1.5 eV. For light polarised along a, the ε₂ of the transitions between bands is already over 1 at 0.3 eV, the lowest energy that is looked at, so no onset is given. A clear window, in which it stays under 1 just above the plasmon, is looked for only where the plasmon lies under 5 eV.", "At 633 nm, by axis, ε is 6.2 + 8.9i along a, 1.5 + 12i along b and 7.9 + 17i along c. Depending on the polarisation, it reflects 34% along a, 43% along b and 46% along c, a contrast of 12 points.", "The absorption of a small sphere of it in water has no strong, clear peak between 0.5 and 5 eV, but rises to 51 μm² per μm³ by 5 eV. The sphere's plasmon needs ε₁ near −3.5 and a small ε₂.", "From 7.09 eV to 8 eV, the highest that is looked at, ε₁ is negative for one polarisation and positive for another, and that is the widest of several such stretches. But to count as hyperbolic it has to be larger in size than ε₂ in both, and no such range is 0.05 eV wide. Within that stretch it comes nearest at 7.30 eV, where ε is 1.5 + 5.5i along a, −1.8 + 6.4i along b and −0.12 + 5.3i along c."]}, "run_times": {"this_property": ["r²SCAN single point with independent-particle optics (11 atoms, 324 k-points, 162-point k-mesh for the optics, 166 bands, k·p interpolation between the k-points): 2.5 min on 4 vCPUs (AMD EPYC)."]}}